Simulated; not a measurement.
{"formula": "NaCaB5O6(OH)6·5H2O", "space_group": "P-1", "property": "relaxed structure and ground state", "method": {"name": "AM05", "program": "VASP 6.6.1", "in_general": "The crystal is relaxed with density functional theory in VASP, a plane-wave PAW code, using AM05, a GGA functional, with spin. DFT starts from a learned potential's guess (PET-MAD or PET-OMat) where that lies near the starting structure, and from the starting structure too where the guess goes far. A few collinear magnetic orders are tried wherever a moment survives, and the relaxation keeps the starting symmetry unless such an order lowers it. All this is at 0 K, for perfectly ordered crystals, without zero-point energy, spin–orbit coupling, a Hubbard U or long-range dispersion forces. VASP gives the energies, forces and stresses, and our own optimiser moves the atoms and the cell, with the stress corrected for the finite cutoff."}, "values": {"volume_Å3_per_atom": 8.41, "density_g_per_cm3": 2.0, "band_gap_eV": 5.35, "least_direct_gap_eV": 5.4, "magnetic_order": "none"}, "structure": {"cell": {"a": 6.605, "b": 8.731, "c": 12.786, "alpha": 104.5, "beta": 90.42, "gamma": 108.67}, "sites": [["Na", "2i", 0.2447, 0.4681, 0.0001], ["Ca", "2i", 0.2979, 0.1418, 0.5228], ["H", "2i", 0.0272, 0.7839, 0.5564], ["H", "2i", 0.0973, 0.5855, 0.8378], ["H", "2i", 0.0715, 0.0824, 0.706], ["H", "2i", 0.1045, 0.0891, 0.9211], ["H", "2i", 0.1255, 0.1468, 0.1032], ["H", "2i", 0.1243, 0.403, 0.3302], ["H", "2i", 0.1293, 0.8228, 0.8216], ["H", "2i", 0.1684, 0.4307, 0.628], ["H", "2i", 0.3055, 0.0743, 0.7266], ["H", "2i", 0.3474, 0.1866, 0.9737], ["H", "2i", 0.2925, 0.593, 0.5047], ["H", "2i", 0.3235, 0.7957, 0.0926], ["H", "2i", 0.3292, 0.7912, 0.9637], ["H", "2i", 0.4175, 0.5346, 0.645], ["H", "2i", 0.3924, 0.3578, 0.7993], ["H", "2i", 0.495, 0.4456, 0.1827], ["B", "2i", 0.1037, 0.6469, 0.2298], ["B", "2i", 0.2211, 0.7652, 0.4293], ["B", "2i", 0.2045, 0.1858, 0.2715], ["B", "2i", 0.3293, 0.9459, 0.2976], ["B", "2i", 0.4309, 0.825, 0.7728], ["O", "2i", 0.0021, 0.4845, 0.8588], ["O", "2i", 0.0563, 0.117, 0.1687], ["O", "2i", 0.0736, 0.8382, 0.4964], ["O", "2i", 0.0915, 0.6261, 0.333], ["O", "2i", 0.1375, 0.306, 0.3513], ["O", "2i", 0.1935, 0.181, 0.9827], ["O", "2i", 0.2159, 0.7946, 0.2086], ["O", "2i", 0.1982, 0.0548, 0.3245], ["O", "2i", 0.2276, 0.1474, 0.7081], ["O", "2i", 0.2467, 0.765, 0.8219], ["O", "2i", 0.3058, 0.4424, 0.5939], ["O", "2i", 0.3491, 0.7043, 0.4913], ["O", "2i", 0.3769, 0.8998, 0.3943], ["O", "2i", 0.3937, 0.7664, 0.0245], ["O", "2i", 0.4278, 0.2635, 0.2408], ["O", "2i", 0.4673, 0.9696, 0.7427], ["O", "2i", 0.4789, 0.4625, 0.8531]], "relaxed_in": "AM05", "starting_structure": "a measured one from the Crystallography Open Database", "before_relaxation": {"space_group": "P-1", "cell": {"a": 6.678, "b": 8.816, "c": 12.87, "alpha": 104.98, "beta": 90.36, "gamma": 109.05}, "sites": [["Na", "2i", 0.2438, 0.4774, 0.0015], ["Ca", "2i", 0.3042, 0.1422, 0.5256], ["H", "2i", 0.025, 0.807, 0.545], ["H", "2i", 0.078, 0.555, 0.842], ["H", "2i", 0.088, 0.092, 0.718], ["H", "2i", 0.113, 0.12, 0.931], ["H", "2i", 0.122, 0.134, 0.127], ["H", "2i", 0.128, 0.379, 0.331], ["H", "2i", 0.147, 0.811, 0.813], ["H", "2i", 0.229, 0.439, 0.627], ["H", "2i", 0.285, 0.086, 0.73], ["H", "2i", 0.294, 0.192, 0.973], ["H", "2i", 0.302, 0.603, 0.478], ["H", "2i", 0.336, 0.798, 0.078], ["H", "2i", 0.338, 0.809, 0.979], ["H", "2i", 0.418, 0.513, 0.634], ["H", "2i", 0.421, 0.392, 0.816], ["H", "2i", 0.487, 0.445, 0.165], ["B", "2i", 0.1005, 0.6536, 0.23], ["B", "2i", 0.2166, 0.7656, 0.4263], ["B", "2i", 0.2179, 0.1891, 0.276], ["B", "2i", 0.3315, 0.9494, 0.2998], ["B", "2i", 0.4276, 0.8263, 0.7697], ["O", "2i", 0.0025, 0.4776, 0.8597], ["O", "2i", 0.0631, 0.1132, 0.1772], ["O", "2i", 0.0735, 0.842, 0.4932], ["O", "2i", 0.0888, 0.6299, 0.3308], ["O", "2i", 0.1639, 0.3183, 0.3531], ["O", "2i", 0.185, 0.1925, 0.9794], ["O", "2i", 0.2071, 0.8015, 0.211], ["O", "2i", 0.216, 0.065, 0.3323], ["O", "2i", 0.224, 0.1462, 0.7106], ["O", "2i", 0.2405, 0.7617, 0.813], ["O", "2i", 0.3302, 0.4293, 0.6021], ["O", "2i", 0.3317, 0.7008, 0.4915], ["O", "2i", 0.3792, 0.8976, 0.3934], ["O", "2i", 0.3893, 0.7748, 0.0235], ["O", "2i", 0.4333, 0.2591, 0.2398], ["O", "2i", 0.4664, 0.9711, 0.7424], ["O", "2i", 0.487, 0.4707, 0.8586]]}}, "measured": ["Measured at an unlisted temperature: a = 6.678 Å, b = 8.816 Å, c = 12.870 Å, α = 104.98°, β = 90.36° and γ = 109.05° (Ghose et al., American Mineralogist 63, 160, 1978; COD 9000600). The relaxed volume is 2.2% smaller. In the measured cell, the relaxed fractional coordinates put every atom but H within 0.27 Å of its measured place, and every H within 0.39 Å. A measured place of H is often rough, above all where it was found with X-rays, which hardly see H and put it too near the atom that it is bonded to."], "notes_on_the_results": {"notes": ["Relaxed NaCaB₅O₆(OH)₆·5H₂O: space group P-1, 80 atoms in the primitive cell, 8.41 Å³ per atom, 2.00 g/cm³", "Neighbours: Na has 6 O at 2.37 to 2.49 Å [NaO₆ octahedron, angles 81 to 108°]. Ca has 8 O at 2.32 to 2.56 Å [1 more O at 3.24 Å]. H1, H3, H4, H11, H13, H14, H15 and H16 have 1 O at 0.98 to 1.00 Å, and face 1 O at 1.77 to 1.96 Å (O–H···O 149 to 175°). H2, H5, H8, H9, H10 and H12 have 1 O at 1.00 to 1.01 Å, and face 1 O at 1.62 to 1.74 Å (O–H···O 164 to 171°). H6 has 1 O at 0.98 Å, and faces 1 O at 2.02 Å (O–H···O 163°). H7 has 1 O at 1.05 Å, and faces 1 O at 1.48 Å (O–H···O 170°). B1 and B5 have 3 O at 1.36 to 1.38 Å. B2, B3 and B4 have 4 O at 1.45 to 1.51 Å. O1 has 1 H at 1.01 Å, 1 B at 1.38 Å and 2 Na at 2.47 and 2.49 Å. O2, O5 and O10 have 1 H at 0.98 to 1.05 Å and 1 B at 1.38 to 1.50 Å. O3 has 1 H at 1.00 Å, 1 B at 1.49 Å and 2 Ca at 2.52 and 2.53 Å. O4, O7, O15 and O16 have 2 B at 1.36 to 1.51 Å (120 to 123° apart). O6 and O14 have 2 H at 0.99 to 1.01 Å (106 to 111° apart) and 1 Na at 2.37 to 2.41 Å. O8 has 2 B at 1.46 Å (124° apart) and 1 Ca at 2.48 Å. O9 and O11 have 2 H at 0.98 to 1.01 Å (105 to 106° apart) and 1 Ca at 2.41 to 2.54 Å. O12 has 1 H at 0.98 Å, 1 B at 1.45 Å and 1 Ca at 2.32 Å. O13 has 2 B at 1.45 and 1.46 Å (121° apart) and 2 Ca at 2.53 and 2.56 Å. O17 has 2 H at 0.99 Å (107° apart) and 2 Na at 2.43 and 2.44 Å (Na–O–Na 83°). The shortest Na–Na distance is 3.24 Å and Ca–Ca 3.87 Å.", "The strongest bonds, judged by their lengths, form layers, and the shortest contact between those is H–O at 1.63 Å. Between atoms other than H it is O–O at 2.62 Å.", "DFT ends in this structure both from the starting structure and from a learned potential's guess.", "Elemental O couldn't be calculated in AM05, so there is no formation energy.", "Magnetism: no moments survive from a start with parallel spins.", "Band gap (AM05): 5.35 eV, indirect, from the zone-boundary point k = (0, 0.5, −0.5) to Γ. The least direct gap is 5.40 eV, at Γ. Here k is in the reciprocal axes of the conventional cell."]}, "run_times": {"this_calculation": ["The learned potential PET-MAD, first guess at the structure, which DFT may not use (80 atoms): 41 s on 4 vCPUs (AMD EPYC).", "VASP, AM05 single point, 2 runs (80 atoms, 8 k-points, spin-polarised, light settings): 83 to 90 min each on 32 vCPUs (AMD EPYC).", "The learned potential PET-OMat, finite-difference Hessian to precondition DFT's relaxation, 4 runs (80 atoms): 43 to 63 s each on 4 vCPUs, summing to 3.4 min.", "VASP, AM05 relaxation, 3 runs (80 atoms): from 17 min (30 k-points, 3 steps) to 2.2 h (8 k-points, 23 steps) on 32 vCPUs (Intel Xeon), summing to 3.2 h.", "VASP, AM05 relaxation, unconverged (80 atoms, 6 k-points, 26 steps): 94 min on 32 vCPUs (Intel Xeon).", "VASP, AM05 single point with band energies (80 atoms, 18 k-points, bands at 129 k-points): 32 min on 32 vCPUs (Intel Xeon).", "Together these used 261 vCPU-hours."]}}